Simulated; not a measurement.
{"formula": "MgRh4Zn2Ge", "space_group": "P4/mmm", "property": "phonon-limited electrical resistivity", "method": {"name": "Harmonic phonons and their coupling to the electrons by linear response in r²SCAN, without spin–orbit coupling, and then the Boltzmann equation, whose result our own script scales to the converged plasma energy", "program": "dft", "known_error": "In our tests it gave 0.35 to 1.6 times the measured resistivities of 37 compounds, and typically 0.85 times."}, "notes": ["Mg and Zn are ordered here on sites with like surroundings, over which a real sample may mix them at random. The resistivity is the ordered model's. Scattering by disorder is left out, and can far outweigh the phonons', so the disordered alloy's may be many times higher.", "The mesh of phonons stands for a supercell 12 Å wide. The electrons' smearing of 0.4 eV, with which the phonons were calculated, can hide a weak charge-density wave. For the sums over the Fermi surface, the phonons and their coupling were interpolated onto a much denser mesh.", "The resistivity that is given without an axis is the inverse of the conductivity's mean over directions, the mean free path is a mean too, and the plasma energy a root mean square.", "The mean free path isn't scaled to the converged plasma energy, and its convergence with the mesh for the Fermi surface wasn't checked. With an eighth of the points on the mesh for the Fermi surface, the resistivity comes out within 1%, and the wire's differs by under 1%. The full mesh's density of states is within 3% of the converged one. The phonons' own mesh wasn't refined. At q = (0.5, 0, 0), q = (0.5, 0, 0.5), q = (0.5, 0.5, 0) and q = (0.5, 0.5, 0.5) in the reciprocal axes of the cell that is given, where a distortion would double the primitive cell, the phonons are merely interpolated, so an instability there could be missed.", "In our tests on 20 superconductors, λ in r²SCAN was typically 1.5 times the value inferred from experiment."], "structure": {"cell": {"a": 4.245, "c": 6.046}, "sites": [["Mg", "1a", 0, 0, 0], ["Rh", "4i", 0, 0.5, 0.2614], ["Zn", "1b", 0, 0, 0.5], ["Zn", "1c", 0.5, 0.5, 0], ["Ge", "1d", 0.5, 0.5, 0.5]], "relaxed_in": "r²SCAN", "starting_structure": "a calculated one from the Open Quantum Materials Database"}, "values": {"resistivity_300K_microohm_cm": 4.4, "resistivity_by_axis_300K_microohm_cm": {"a": 4.2, "c": 4.7}, "resistivity_rise_300K_percent_per_K": 0.36, "resistivity_77K_microohm_cm": 0.67, "resistivity_of_8nm_wire_along_best_of_three_axes_300K_microohm_cm": 18, "current_weighted_mean_free_path_300K_nm": 29, "drude_lifetime_300K_fs": 35, "electronic_thermal_conductivity_by_wiedemann_franz_300K_W_per_m_K": 170, "plasma_energy_eV": 5.7, "plasma_energy_by_axis_eV": {"a": 5.8, "c": 5.4}, "root_mean_square_fermi_speed_1e6_m_per_s": 0.77, "states_of_both_spins_at_fermi_level_per_eV_per_atom": 0.28, "electron_phonon_coupling_lambda": 0.12, "transport_electron_phonon_coupling": 0.13, "phonon_energy_below_which_half_of_the_transport_coupling_lies_meV": 17, "phonon_energy_below_which_half_of_the_resistivity_at_77K_lies_meV": 15}, "ground_state": {"method": "r²SCAN", "program": "dft", "energy_above_hull_meV_per_atom": 1, "magnetic_order": "none"}, "notes_on_the_results": {"notes": ["In μΩ cm, the resistivity is 1207 times the transport coupling, λ_tr, over the square of the plasma energy in eV, times 0.96 for how fully 300 K excites the phonons, and times 0.96 for the rest: the current favours the states that scatter least, and the bands change within kT of the Fermi level. The rise with temperature and the value at 77 K are by Ziman's formula, which at 77 K lay 10 to 80% above the full Boltzmann equation in our tests.", "The wire is a square one along a, the best of three directions at right angles, whose walls scatter every electron diffusely. Wires in other directions may differ: in our two tests on cubic metals, they gave up to 7% more in NiAl, and about twice as much in ReO₃."]}, "run_times": {"this_property": ["r²SCAN single point, 2 runs (8 atoms): 8 s (96 k-points) and 17 s (768 k-points) on 4 vCPUs (Intel Xeon).", "r²SCAN relaxation (8 atoms, 360 k-points, 4 steps): 17 s on 4 vCPUs (Intel Xeon).", "r²SCAN DFPT electron–phonon coupling with its ground state, Boltzmann resistivity and Eliashberg equations (8 atoms, 486 k-points, 18-point q-mesh, 9,216-point fine k- and q-mesh): 11 min on 60 vCPUs (Intel Xeon).", "Together these used 11 vCPU-hours."]}}